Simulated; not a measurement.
{"series": "On fluorinated monoclinic HfO₂(-111), with 18.3 F per nm², a reagent hands one CH₃ to one Hf atom, and leaves with one of the surface's halogen atoms", "what_changes": "the reagent", "about": "These values are gathered from the members' own records, and the series may have further members that aren't given here. A pair of members is compared in the methods that have both. The methods disagree on it if two put it in opposite orders, each by more than any stated margin, and it's otherwise too close to tell if one is within that margin. Signs are counted likewise. A percentage is null where the mean size is within the margin. Agreement between methods doesn't show that they're right.", "quantities": [{"quantity": "the barrier from the lowest earlier minimum on the surface to the saddle, in eV", "methods_and_checks": ["A model of a step in thermal atomic layer etching. Materials and reagents are varied systematically, so this pair needn't be a known or workable etch. A star marks what is bound to the surface. Each gas is the one written molecule, though some would condense or form dimers, as those of Al and Ga do strongly. Plane-wave PAW DFT on slabs in the DFT code, with no zero-point terms. A learned potential proposed the structures, r²SCAN+rVV10 converged them, and any other method is a single point on those. This sort missed our check against the temperatures at which chlorosilanes begin to exchange Cl for F on fluoride powders, which tests only an order. Over 14 cases, the path's highest point over the free reagent in r²SCAN+rVV10 put 16 of 22 like pairs (73%) in the measured order, where the mark was 75% and chance gives 50%. No other reagent or sort of surface was tested. Si(CH₃)₄, which doesn't react, lay above SiCl₄ on 5 of the 5 fluorides that have both values, where the mark was 5 of 6. No single step's measured barrier was found. RPBE has no dispersion term, so can put a state that dispersion binds, as it does a large adsorbed molecule, far too high. The methods' agreement is therefore also counted without it. A search with twice the effort and another seed led DFT to a highest saddle or a product over 0.1 eV lower in 8 of 28 repeated cases (by up to 1.19 eV), and to another sort of outcome in 3. On bare oxides alone, it found a lower one in 4 of 7. "], "members": [{"member": "Al(CH₃)₃", "note": "No reliable value was found."}, {"member": "AlCl(CH₃)₂", "note": "F* + AlCl(CH₃)₂ → CH₃* + AlFCl(CH₃). Al goes to a bridging F that isn't bonded to that Hf atom. The path starts after a move of one of the surface's F, whose barrier is unknown. In r²SCAN+rVV10 this path's own products lie 0.8 eV above the saddle. No path was converged up to one of its minima, so a higher saddle may lie there. It's on the prepared surface, which can rebuild to a lower form. Its own record lists a doubt. It counts from the gas bound at another site.", "r²SCAN+rVV10": 1.07, "HSE06-D3(BJ)": 1.1, "rev-vdW-DF2": 1.1, "RPBE": 1.18, "ωB97M-V": 1.07}, {"member": "B(CH₃)₃", "note": "F* + B(CH₃)₃ → CH₃* + BF(CH₃)₂. B goes to a terminal F of the same Hf atom. It's on the prepared surface, which can rebuild to a lower form. Its own record lists a doubt.", "r²SCAN+rVV10": 1.29, "HSE06-D3(BJ)": 1.32, "rev-vdW-DF2": 1.32, "RPBE": 1.69, "ωB97M-V": 1.3}, {"member": "Ga(CH₃)₃", "note": "F* + Ga(CH₃)₃ → CH₃* + GaF(CH₃)₂. Ga goes to a terminal F of the same Hf atom. In r²SCAN+rVV10 this path's own products lie 0.9 eV above the saddle. It's on the prepared surface, which can rebuild to a lower form. Its own record lists a doubt. ", "r²SCAN+rVV10": 0.65, "HSE06-D3(BJ)": 0.65, "rev-vdW-DF2": 0.65, "RPBE": 0.9, "ωB97M-V": 0.71}, {"member": "In(CH₃)₃", "note": "F* + In(CH₃)₃ → CH₃* + InF(CH₃)₂. In goes to a terminal F of the same Hf atom. Another pose relaxed to a reacted state, so there may be an easier way. In r²SCAN+rVV10 this path's own products lie 1.2 eV above the saddle. In r²SCAN+rVV10 another proposed path, which wasn't followed, has a saddle 0.6 eV lower. It's on the prepared surface, which can rebuild to a lower form. Its own record lists a doubt.", "r²SCAN+rVV10": 0.47, "HSE06-D3(BJ)": 0.53, "rev-vdW-DF2": 0.51, "RPBE": 0.77, "ωB97M-V": 0.54}, {"member": "Si(CH₃)₄", "note": "F* + Si(CH₃)₄ → CH₃* + SiF(CH₃)₃. Si goes to a terminal F that isn't bonded to that Hf atom. The path starts after a move of one of the surface's F, whose barrier is unknown. In r²SCAN+rVV10 this path's own products lie 0.3 eV above the saddle. It's on the prepared surface, which can rebuild to a lower form. Its own record lists a doubt.", "r²SCAN+rVV10": 1.58, "HSE06-D3(BJ)": 1.59, "rev-vdW-DF2": 1.66, "RPBE": 2.62, "ωB97M-V": 1.47}, {"member": "Zn(CH₃)₂", "note": "F* + Zn(CH₃)₂ → CH₃* + ZnF(CH₃). Zn goes to a terminal F of the same Hf atom. In r²SCAN+rVV10 this path's own products lie 0.9 eV above the saddle. It's on the prepared surface, which can rebuild to a lower form. Its own record lists a doubt.", "r²SCAN+rVV10": 0.74, "HSE06-D3(BJ)": 0.77, "rev-vdW-DF2": 0.87, "RPBE": 1.08, "ωB97M-V": 0.78}], "agreement": {"margin": 0.03, "all methods but RPBE": {"on_each_member's_sign": {"agree": 6, "disagree": 0}, "on_each_pair's_order": {"agree": 15, "disagree": 0}}, "all methods": {"on_each_member's_sign": {"agree": 6, "disagree": 0}, "on_each_pair's_order": {"agree": 15, "disagree": 0}}, "HSE06-D3(BJ) against r²SCAN+rVV10": {"on_each_member's_sign": {"agree": 6, "disagree": 0}, "on_each_pair's_order": {"agree": 15, "disagree": 0}, "mean_difference": 0.0267, "mean_absolute_difference_as_percent_of_the_mean_size": 2.8, "mean_absolute_difference_in_changes_between_members_as_percent_of_their_mean_size": 4.6}, "rev-vdW-DF2 against r²SCAN+rVV10": {"on_each_member's_sign": {"agree": 6, "disagree": 0}, "on_each_pair's_order": {"agree": 15, "disagree": 0}, "mean_difference": 0.0517, "mean_absolute_difference_as_percent_of_the_mean_size": 5.3, "mean_absolute_difference_in_changes_between_members_as_percent_of_their_mean_size": 10.4}, "ωB97M-V against r²SCAN+rVV10": {"on_each_member's_sign": {"agree": 6, "disagree": 0}, "on_each_pair's_order": {"agree": 15, "disagree": 0}, "mean_difference": 0.0117, "mean_absolute_difference_as_percent_of_the_mean_size": 5.0, "mean_absolute_difference_in_changes_between_members_as_percent_of_their_mean_size": 14.2}, "RPBE against r²SCAN+rVV10": {"on_each_member's_sign": {"agree": 6, "disagree": 0}, "on_each_pair's_order": {"agree": 15, "disagree": 0}, "mean_difference": 0.407, "mean_absolute_difference_as_percent_of_the_mean_size": 42.1, "mean_absolute_difference_in_changes_between_members_as_percent_of_their_mean_size": 65.9}}}, {"quantity": "the largest rise on the whole way from the reactants to the products, any desorption included, in eV", "methods_and_checks": ["A model of a step in thermal atomic layer etching. Materials and reagents are varied systematically, so this pair needn't be a known or workable etch. A star marks what is bound to the surface. Each gas is the one written molecule, though some would condense or form dimers, as those of Al and Ga do strongly. Plane-wave PAW DFT on slabs in the DFT code, with no zero-point terms. A learned potential proposed the structures, r²SCAN+rVV10 converged them, and any other method is a single point on those. This sort missed our check against the temperatures at which chlorosilanes begin to exchange Cl for F on fluoride powders, which tests only an order. Over 14 cases, the path's highest point over the free reagent in r²SCAN+rVV10 put 16 of 22 like pairs (73%) in the measured order, where the mark was 75% and chance gives 50%. No other reagent or sort of surface was tested. Si(CH₃)₄, which doesn't react, lay above SiCl₄ on 5 of the 5 fluorides that have both values, where the mark was 5 of 6. No single step's measured barrier was found. RPBE has no dispersion term, so can put a state that dispersion binds, as it does a large adsorbed molecule, far too high. The methods' agreement is therefore also counted without it. A search with twice the effort and another seed led DFT to a highest saddle or a product over 0.1 eV lower in 8 of 28 repeated cases (by up to 1.19 eV), and to another sort of outcome in 3. On bare oxides alone, it found a lower one in 4 of 7. "], "members": [{"member": "Al(CH₃)₃", "note": "F* + Al(CH₃)₃ → CH₃* + AlF(CH₃)₂. Al goes to a terminal F of the same Hf atom. The Al–F bond is already made at the path's start, and its forming may have a barrier. In r²SCAN+rVV10 this path's own products lie 0.7 eV above the saddle. It's on the prepared surface, which can rebuild to a lower form. In r²SCAN+rVV10 it is the leaving molecule's desorption (with any later settling of the surface), after the exchange, from the most strongly bound state that a separate search found, into which no path was calculated. Along the path alone it's 1.50 eV. Its own record lists a doubt.", "r²SCAN+rVV10": 1.95, "HSE06-D3(BJ)": 1.99, "rev-vdW-DF2": 1.57, "RPBE": 1.17, "ωB97M-V": 1.92}, {"member": "AlCl(CH₃)₂", "note": "F* + AlCl(CH₃)₂ → CH₃* + AlFCl(CH₃). Al goes to a bridging F that isn't bonded to that Hf atom. The path starts after a move of one of the surface's F, whose barrier is unknown. In r²SCAN+rVV10 this path's own products lie 0.8 eV above the saddle. No path was converged up to one of its minima, so a higher saddle may lie there. It's on the prepared surface, which can rebuild to a lower form. In r²SCAN+rVV10 it is the leaving molecule's desorption (with any later settling of the surface), after the exchange, from the most strongly bound state that a separate search found, into which no path was calculated. Along the path alone it's 1.87 eV. Its own record lists a doubt.", "r²SCAN+rVV10": 1.97, "HSE06-D3(BJ)": 2.17, "rev-vdW-DF2": 1.9, "RPBE": 1.9, "ωB97M-V": 1.91}, {"member": "B(CH₃)₃", "note": "F* + B(CH₃)₃ → CH₃* + BF(CH₃)₂. B goes to a terminal F of the same Hf atom. It's on the prepared surface, which can rebuild to a lower form. Its own record lists a doubt.", "r²SCAN+rVV10": 1.29, "HSE06-D3(BJ)": 1.32, "rev-vdW-DF2": 1.32, "RPBE": 1.98, "ωB97M-V": 1.3}, {"member": "Ga(CH₃)₃", "note": "F* + Ga(CH₃)₃ → CH₃* + GaF(CH₃)₂. Ga goes to a terminal F of the same Hf atom. In r²SCAN+rVV10 this path's own products lie 0.9 eV above the saddle. It's on the prepared surface, which can rebuild to a lower form. In r²SCAN+rVV10 it is the leaving molecule's desorption (with any later settling of the surface), after the exchange, from the most strongly bound state that a separate search found, into which no path was calculated. Along the path alone it's 1.58 eV. Its own record lists a doubt.", "r²SCAN+rVV10": 1.99, "HSE06-D3(BJ)": 2.18, "rev-vdW-DF2": 1.96, "RPBE": 1.93, "ωB97M-V": 1.93}, {"member": "In(CH₃)₃", "note": "F* + In(CH₃)₃ → CH₃* + InF(CH₃)₂. In goes to a terminal F of the same Hf atom. Another pose relaxed to a reacted state, so there may be an easier way. In r²SCAN+rVV10 this path's own products lie 1.2 eV above the saddle. In r²SCAN+rVV10 another proposed path, which wasn't followed, has a saddle 0.6 eV lower. It's on the prepared surface, which can rebuild to a lower form. In r²SCAN+rVV10 it is the leaving molecule's desorption (with any later settling of the surface), after the exchange, from the most strongly bound state that a separate search found, into which no path was calculated. Along the path alone it's 1.99 eV. Its own record lists a doubt.", "r²SCAN+rVV10": 2.54, "HSE06-D3(BJ)": 2.59, "rev-vdW-DF2": 2.15, "RPBE": 1.66, "ωB97M-V": 2.54}, {"member": "Si(CH₃)₄", "note": "F* + Si(CH₃)₄ → CH₃* + SiF(CH₃)₃. Si goes to a terminal F that isn't bonded to that Hf atom. The path starts after a move of one of the surface's F, whose barrier is unknown. In r²SCAN+rVV10 this path's own products lie 0.3 eV above the saddle. It's on the prepared surface, which can rebuild to a lower form. Its path ends far above the lowest product."}, {"member": "Zn(CH₃)₂", "note": "F* + Zn(CH₃)₂ → CH₃* + ZnF(CH₃). Zn goes to a terminal F of the same Hf atom. In r²SCAN+rVV10 this path's own products lie 0.9 eV above the saddle. It's on the prepared surface, which can rebuild to a lower form. In r²SCAN+rVV10 it is the leaving molecule's desorption (with any later settling of the surface), after the exchange, from the most strongly bound state that a separate search found, into which no path was calculated. Along the path alone it's 1.68 eV. Its own record lists a doubt.", "r²SCAN+rVV10": 2.03, "HSE06-D3(BJ)": 2.22, "rev-vdW-DF2": 1.9, "RPBE": 2.2, "ωB97M-V": 1.94}], "agreement": {"margin": 0.03, "all methods but RPBE": {"on_each_member's_sign": {"agree": 6, "disagree": 0}, "on_each_pair's_order": {"agree": 9, "disagree": 1, "too_close_to_tell": 5}}, "all methods": {"on_each_member's_sign": {"agree": 6, "disagree": 0}, "on_each_pair's_order": {"agree": 2, "disagree": 8, "too_close_to_tell": 5}}, "HSE06-D3(BJ) against r²SCAN+rVV10": {"on_each_member's_sign": {"agree": 6, "disagree": 0}, "on_each_pair's_order": {"agree": 13, "disagree": 0, "too_close_to_tell": 2}, "mean_difference": 0.117, "mean_absolute_difference_as_percent_of_the_mean_size": 5.9, "mean_absolute_difference_in_changes_between_members_as_percent_of_their_mean_size": 22.1}, "rev-vdW-DF2 against r²SCAN+rVV10": {"on_each_member's_sign": {"agree": 6, "disagree": 0}, "on_each_pair's_order": {"agree": 11, "disagree": 1, "too_close_to_tell": 3}, "mean_difference": -0.162, "mean_absolute_difference_as_percent_of_the_mean_size": 8.8, "mean_absolute_difference_in_changes_between_members_as_percent_of_their_mean_size": 49.3}, "ωB97M-V against r²SCAN+rVV10": {"on_each_member's_sign": {"agree": 6, "disagree": 0}, "on_each_pair's_order": {"agree": 9, "disagree": 0, "too_close_to_tell": 6}, "mean_difference": -0.0383, "mean_absolute_difference_as_percent_of_the_mean_size": 2.1, "mean_absolute_difference_in_changes_between_members_as_percent_of_their_mean_size": 10.9}, "RPBE against r²SCAN+rVV10": {"on_each_member's_sign": {"agree": 6, "disagree": 0}, "on_each_pair's_order": {"agree": 6, "disagree": 7, "too_close_to_tell": 2}, "mean_difference": -0.155, "mean_absolute_difference_as_percent_of_the_mean_size": 22.5, "mean_absolute_difference_in_changes_between_members_as_percent_of_their_mean_size": 164.5}}}, {"quantity": "the saddle's energy from the gas, in eV", "methods_and_checks": ["A model of a step in thermal atomic layer etching. Materials and reagents are varied systematically, so this pair needn't be a known or workable etch. A star marks what is bound to the surface. Each gas is the one written molecule, though some would condense or form dimers, as those of Al and Ga do strongly. Plane-wave PAW DFT on slabs in the DFT code, with no zero-point terms. A learned potential proposed the structures, r²SCAN+rVV10 converged them, and any other method is a single point on those. This sort missed our check against the temperatures at which chlorosilanes begin to exchange Cl for F on fluoride powders, which tests only an order. Over 14 cases, the path's highest point over the free reagent in r²SCAN+rVV10 put 16 of 22 like pairs (73%) in the measured order, where the mark was 75% and chance gives 50%. No other reagent or sort of surface was tested. Si(CH₃)₄, which doesn't react, lay above SiCl₄ on 5 of the 5 fluorides that have both values, where the mark was 5 of 6. No single step's measured barrier was found. RPBE has no dispersion term, so can put a state that dispersion binds, as it does a large adsorbed molecule, far too high. The methods' agreement is therefore also counted without it. A search with twice the effort and another seed led DFT to a highest saddle or a product over 0.1 eV lower in 8 of 28 repeated cases (by up to 1.19 eV), and to another sort of outcome in 3. On bare oxides alone, it found a lower one in 4 of 7. "], "members": [{"member": "Al(CH₃)₃", "note": "F* + Al(CH₃)₃ → CH₃* + AlF(CH₃)₂. Al goes to a terminal F of the same Hf atom. The Al–F bond is already made at the path's start, and its forming may have a barrier. In r²SCAN+rVV10 this path's own products lie 0.7 eV above the saddle. It's on the prepared surface, which can rebuild to a lower form. Its own record lists a doubt.", "r²SCAN+rVV10": -0.44, "HSE06-D3(BJ)": -0.51, "rev-vdW-DF2": -0.26, "RPBE": 0.7, "ωB97M-V": -0.45}, {"member": "AlCl(CH₃)₂", "note": "F* + AlCl(CH₃)₂ → CH₃* + AlFCl(CH₃). Al goes to a bridging F that isn't bonded to that Hf atom. The path starts after a move of one of the surface's F, whose barrier is unknown. In r²SCAN+rVV10 this path's own products lie 0.8 eV above the saddle. No path was converged up to one of its minima, so a higher saddle may lie there. It's on the prepared surface, which can rebuild to a lower form. Its own record lists a doubt.", "r²SCAN+rVV10": -0.4, "HSE06-D3(BJ)": -0.48, "rev-vdW-DF2": -0.06, "RPBE": 1.19, "ωB97M-V": -0.43}, {"member": "B(CH₃)₃", "note": "F* + B(CH₃)₃ → CH₃* + BF(CH₃)₂. B goes to a terminal F of the same Hf atom. It's on the prepared surface, which can rebuild to a lower form. Its own record lists a doubt.", "r²SCAN+rVV10": 0.89, "HSE06-D3(BJ)": 0.87, "rev-vdW-DF2": 1.01, "RPBE": 1.98, "ωB97M-V": 0.87}, {"member": "Ga(CH₃)₃", "note": "F* + Ga(CH₃)₃ → CH₃* + GaF(CH₃)₂. Ga goes to a terminal F of the same Hf atom. In r²SCAN+rVV10 this path's own products lie 0.9 eV above the saddle. It's on the prepared surface, which can rebuild to a lower form. Its own record lists a doubt.", "r²SCAN+rVV10": 0.06, "HSE06-D3(BJ)": 0.01, "rev-vdW-DF2": 0.23, "RPBE": 1.15, "ωB97M-V": 0.1}, {"member": "In(CH₃)₃", "note": "F* + In(CH₃)₃ → CH₃* + InF(CH₃)₂. In goes to a terminal F of the same Hf atom. Another pose relaxed to a reacted state, so there may be an easier way. In r²SCAN+rVV10 this path's own products lie 1.2 eV above the saddle. In r²SCAN+rVV10 another proposed path, which wasn't followed, has a saddle 0.6 eV lower. It's on the prepared surface, which can rebuild to a lower form. Its own record lists a doubt.", "r²SCAN+rVV10": -0.17, "HSE06-D3(BJ)": -0.18, "rev-vdW-DF2": 0.06, "RPBE": 1.07, "ωB97M-V": -0.12}, {"member": "Si(CH₃)₄", "note": "F* + Si(CH₃)₄ → CH₃* + SiF(CH₃)₃. Si goes to a terminal F that isn't bonded to that Hf atom. The path starts after a move of one of the surface's F, whose barrier is unknown. In r²SCAN+rVV10 this path's own products lie 0.3 eV above the saddle. It's on the prepared surface, which can rebuild to a lower form. Its own record lists a doubt.", "r²SCAN+rVV10": 1.18, "HSE06-D3(BJ)": 1.1, "rev-vdW-DF2": 1.36, "RPBE": 2.92, "ωB97M-V": 1.03}, {"member": "Zn(CH₃)₂", "note": "F* + Zn(CH₃)₂ → CH₃* + ZnF(CH₃). Zn goes to a terminal F of the same Hf atom. In r²SCAN+rVV10 this path's own products lie 0.9 eV above the saddle. It's on the prepared surface, which can rebuild to a lower form. Its own record lists a doubt.", "r²SCAN+rVV10": 0.28, "HSE06-D3(BJ)": 0.26, "rev-vdW-DF2": 0.57, "RPBE": 1.43, "ωB97M-V": 0.31}], "agreement": {"margin": 0.03, "all methods but RPBE": {"on_each_member's_sign": {"agree": 5, "disagree": 1, "too_close_to_tell": 1}, "on_each_pair's_order": {"agree": 20, "disagree": 0, "too_close_to_tell": 1}}, "all methods": {"on_each_member's_sign": {"agree": 3, "disagree": 3, "too_close_to_tell": 1}, "on_each_pair's_order": {"agree": 18, "disagree": 2, "too_close_to_tell": 1}}, "HSE06-D3(BJ) against r²SCAN+rVV10": {"on_each_member's_sign": {"agree": 6, "disagree": 0, "too_close_to_tell": 1}, "on_each_pair's_order": {"agree": 20, "disagree": 0, "too_close_to_tell": 1}, "mean_difference": -0.0471, "mean_absolute_difference_as_percent_of_the_mean_size": 9.6, "mean_absolute_difference_in_changes_between_members_as_percent_of_their_mean_size": 4.8}, "rev-vdW-DF2 against r²SCAN+rVV10": {"on_each_member's_sign": {"agree": 6, "disagree": 1}, "on_each_pair's_order": {"agree": 21, "disagree": 0}, "mean_difference": 0.216, "mean_absolute_difference_as_percent_of_the_mean_size": 44.2, "mean_absolute_difference_in_changes_between_members_as_percent_of_their_mean_size": 12.0}, "ωB97M-V against r²SCAN+rVV10": {"on_each_member's_sign": {"agree": 7, "disagree": 0}, "on_each_pair's_order": {"agree": 20, "disagree": 0, "too_close_to_tell": 1}, "mean_difference": -0.0129, "mean_absolute_difference_as_percent_of_the_mean_size": 9.6, "mean_absolute_difference_in_changes_between_members_as_percent_of_their_mean_size": 10.0}, "RPBE against r²SCAN+rVV10": {"on_each_member's_sign": {"agree": 4, "disagree": 3}, "on_each_pair's_order": {"agree": 19, "disagree": 2}, "mean_difference": 1.29, "mean_absolute_difference_as_percent_of_the_mean_size": 264.3, "mean_absolute_difference_in_changes_between_members_as_percent_of_their_mean_size": 38.7}}}, {"quantity": "the adsorption energy, in eV", "methods_and_checks": ["A model of a step in thermal atomic layer etching. Materials and reagents are varied systematically, so this pair needn't be a known or workable etch. A star marks what is bound to the surface. Each gas is the one written molecule, though some would condense or form dimers, as those of Al and Ga do strongly. Plane-wave PAW DFT on slabs in the DFT code, with no zero-point terms. A learned potential proposed the structures, r²SCAN+rVV10 converged them, and any other method is a single point on those. This sort missed our check against the temperatures at which chlorosilanes begin to exchange Cl for F on fluoride powders, which tests only an order. Over 14 cases, the path's highest point over the free reagent in r²SCAN+rVV10 put 16 of 22 like pairs (73%) in the measured order, where the mark was 75% and chance gives 50%. No other reagent or sort of surface was tested. Si(CH₃)₄, which doesn't react, lay above SiCl₄ on 5 of the 5 fluorides that have both values, where the mark was 5 of 6. No single step's measured barrier was found. RPBE has no dispersion term, so can put a state that dispersion binds, as it does a large adsorbed molecule, far too high. The methods' agreement is therefore also counted without it. A search with twice the effort and another seed led DFT to a highest saddle or a product over 0.1 eV lower in 8 of 28 repeated cases (by up to 1.19 eV), and to another sort of outcome in 3. On bare oxides alone, it found a lower one in 4 of 7. "], "members": [{"member": "Al(CH₃)₃", "note": "F* + Al(CH₃)₃ → CH₃* + AlF(CH₃)₂. The gas is bound as an adduct, by its Al to the surface's F. It's on the prepared surface, which can rebuild to a lower form. Its own record lists a doubt. In the adsorbed complex, from which the barrier counts, F131 has swung 2.7 Å aside to bridge to Hf104, and a CH₃ already bridges to the reacting atom, with its Al–C bond 18% longer than in the gas. The barrier includes undoing both. No path straight on from that complex was calculated, so the exchange may be easier. In rev-vdW-DF2 and RPBE the path's start lies below that complex. ", "r²SCAN+rVV10": -0.92, "HSE06-D3(BJ)": -0.95, "rev-vdW-DF2": -0.56, "RPBE": 0.72, "ωB97M-V": -0.95}, {"member": "AlCl(CH₃)₂", "note": "F* + AlCl(CH₃)₂ → CH₃* + AlFCl(CH₃). The gas is bound as an adduct, by its Al to the surface's F. It's on the prepared surface, which can rebuild to a lower form. Its own record lists a doubt.", "r²SCAN+rVV10": -1.47, "HSE06-D3(BJ)": -1.58, "rev-vdW-DF2": -1.16, "RPBE": 0.01, "ωB97M-V": -1.49}, {"member": "B(CH₃)₃", "note": "F* + B(CH₃)₃ → CH₃* + BF(CH₃)₂. It's on the prepared surface, which can rebuild to a lower form. Its own record lists a doubt.", "r²SCAN+rVV10": -0.4, "HSE06-D3(BJ)": -0.45, "rev-vdW-DF2": -0.31, "RPBE": 0.29, "ωB97M-V": -0.43}, {"member": "Ga(CH₃)₃", "note": "F* + Ga(CH₃)₃ → CH₃* + GaF(CH₃)₂. It's on the prepared surface, which can rebuild to a lower form. Its own record lists a doubt. ", "r²SCAN+rVV10": -0.58, "HSE06-D3(BJ)": -0.64, "rev-vdW-DF2": -0.42, "RPBE": 0.25, "ωB97M-V": -0.6}, {"member": "In(CH₃)₃", "note": "No reliable value was found."}, {"member": "Si(CH₃)₄", "note": "F* + Si(CH₃)₄ → CH₃* + SiF(CH₃)₃. It's on the prepared surface, which can rebuild to a lower form. Its own record lists a doubt.", "r²SCAN+rVV10": -0.41, "HSE06-D3(BJ)": -0.48, "rev-vdW-DF2": -0.3, "RPBE": 0.31, "ωB97M-V": -0.44}, {"member": "Zn(CH₃)₂", "note": "F* + Zn(CH₃)₂ → CH₃* + ZnF(CH₃). It's on the prepared surface, which can rebuild to a lower form. Its own record lists a doubt.", "r²SCAN+rVV10": -0.46, "HSE06-D3(BJ)": -0.51, "rev-vdW-DF2": -0.31, "RPBE": 0.35, "ωB97M-V": -0.46}], "agreement": {"margin": 0.03, "all methods but RPBE": {"on_each_member's_sign": {"agree": 6, "disagree": 0}, "on_each_pair's_order": {"agree": 12, "disagree": 0, "too_close_to_tell": 3}}, "all methods": {"on_each_member's_sign": {"agree": 0, "disagree": 5, "too_close_to_tell": 1}, "on_each_pair's_order": {"agree": 8, "disagree": 6, "too_close_to_tell": 1}}, "HSE06-D3(BJ) against r²SCAN+rVV10": {"on_each_member's_sign": {"agree": 6, "disagree": 0}, "on_each_pair's_order": {"agree": 13, "disagree": 0, "too_close_to_tell": 2}, "mean_difference": -0.0617, "mean_absolute_difference_as_percent_of_the_mean_size": 8.7, "mean_absolute_difference_in_changes_between_members_as_percent_of_their_mean_size": 6.7}, "rev-vdW-DF2 against r²SCAN+rVV10": {"on_each_member's_sign": {"agree": 6, "disagree": 0}, "on_each_pair's_order": {"agree": 12, "disagree": 0, "too_close_to_tell": 3}, "mean_difference": 0.197, "mean_absolute_difference_as_percent_of_the_mean_size": 27.8, "mean_absolute_difference_in_changes_between_members_as_percent_of_their_mean_size": 28.0}, "ωB97M-V against r²SCAN+rVV10": {"on_each_member's_sign": {"agree": 6, "disagree": 0}, "on_each_pair's_order": {"agree": 12, "disagree": 0, "too_close_to_tell": 3}, "mean_difference": -0.0217, "mean_absolute_difference_as_percent_of_the_mean_size": 3.1, "mean_absolute_difference_in_changes_between_members_as_percent_of_their_mean_size": 2.7}, "RPBE against r²SCAN+rVV10": {"on_each_member's_sign": {"agree": 0, "disagree": 5, "too_close_to_tell": 1}, "on_each_pair's_order": {"agree": 8, "disagree": 6, "too_close_to_tell": 1}, "mean_difference": 1.03, "mean_absolute_difference_as_percent_of_the_mean_size": 145.5, "mean_absolute_difference_in_changes_between_members_as_percent_of_their_mean_size": 100.7}}}, {"quantity": "the reaction energy, in eV", "methods_and_checks": ["A model of a step in thermal atomic layer etching. Materials and reagents are varied systematically, so this pair needn't be a known or workable etch. A star marks what is bound to the surface. Each gas is the one written molecule, though some would condense or form dimers, as those of Al and Ga do strongly. Plane-wave PAW DFT on slabs in the DFT code, with no zero-point terms. A learned potential proposed the structures, r²SCAN+rVV10 converged them, and any other method is a single point on those. This sort missed our check against the temperatures at which chlorosilanes begin to exchange Cl for F on fluoride powders, which tests only an order. Over 14 cases, the path's highest point over the free reagent in r²SCAN+rVV10 put 16 of 22 like pairs (73%) in the measured order, where the mark was 75% and chance gives 50%. No other reagent or sort of surface was tested. Si(CH₃)₄, which doesn't react, lay above SiCl₄ on 5 of the 5 fluorides that have both values, where the mark was 5 of 6. No single step's measured barrier was found. RPBE has no dispersion term, so can put a state that dispersion binds, as it does a large adsorbed molecule, far too high. The methods' agreement is therefore also counted without it. A search with twice the effort and another seed led DFT to a highest saddle or a product over 0.1 eV lower in 8 of 28 repeated cases (by up to 1.19 eV), and to another sort of outcome in 3. On bare oxides alone, it found a lower one in 4 of 7. "], "members": [{"member": "Al(CH₃)₃", "note": "F* + Al(CH₃)₃ → CH₃* + AlF(CH₃)₂. It's on the prepared surface, which can rebuild to a lower form. Its own record lists a doubt.", "r²SCAN+rVV10": 0.23, "HSE06-D3(BJ)": 0.17, "rev-vdW-DF2": 0.22, "RPBE": 0.39, "ωB97M-V": 0.18}, {"member": "AlCl(CH₃)₂", "note": "F* + AlCl(CH₃)₂ → CH₃* + AlFCl(CH₃). It's on the prepared surface, which can rebuild to a lower form. Its own record lists a doubt.", "r²SCAN+rVV10": 0.4, "HSE06-D3(BJ)": 0.31, "rev-vdW-DF2": 0.39, "RPBE": 0.49, "ωB97M-V": 0.38}, {"member": "B(CH₃)₃", "note": "F* + B(CH₃)₃ → CH₃* + BF(CH₃)₂. It's on the prepared surface, which can rebuild to a lower form. Its own record lists a doubt.", "r²SCAN+rVV10": 0.76, "HSE06-D3(BJ)": 0.66, "rev-vdW-DF2": 0.75, "RPBE": 0.88, "ωB97M-V": 0.69}, {"member": "Ga(CH₃)₃", "note": "F* + Ga(CH₃)₃ → CH₃* + GaF(CH₃)₂. It's on the prepared surface, which can rebuild to a lower form. Its own record lists a doubt.", "r²SCAN+rVV10": 1.0, "HSE06-D3(BJ)": 0.93, "rev-vdW-DF2": 0.96, "RPBE": 1.09, "ωB97M-V": 0.97}, {"member": "In(CH₃)₃", "note": "F* + In(CH₃)₃ → CH₃* + InF(CH₃)₂. It's on the prepared surface, which can rebuild to a lower form. Its own record lists a doubt.", "r²SCAN+rVV10": 1.02, "HSE06-D3(BJ)": 0.99, "rev-vdW-DF2": 0.99, "RPBE": 1.12, "ωB97M-V": 1.04}, {"member": "Si(CH₃)₄", "note": "F* + Si(CH₃)₄ → CH₃* + SiF(CH₃)₃. It's on the prepared surface, which can rebuild to a lower form. The surface after is in the lowest form that was found with the ligand on that atom, and not the path's own. Its own record lists a doubt.", "r²SCAN+rVV10": 0.71, "rev-vdW-DF2": 0.74, "RPBE": 0.87, "HSE06-D3(BJ)": 0.65, "ωB97M-V": 0.66}, {"member": "Zn(CH₃)₂", "note": "F* + Zn(CH₃)₂ → CH₃* + ZnF(CH₃). It's on the prepared surface, which can rebuild to a lower form. Its own record lists a doubt.", "r²SCAN+rVV10": 1.23, "HSE06-D3(BJ)": 1.13, "rev-vdW-DF2": 1.19, "RPBE": 1.33, "ωB97M-V": 1.18}], "agreement": {"margin": 0.03, "all methods but RPBE": {"on_each_member's_sign": {"agree": 7, "disagree": 0}, "on_each_pair's_order": {"agree": 19, "disagree": 0, "too_close_to_tell": 2}}, "all methods": {"on_each_member's_sign": {"agree": 7, "disagree": 0}, "on_each_pair's_order": {"agree": 19, "disagree": 0, "too_close_to_tell": 2}}, "HSE06-D3(BJ) against r²SCAN+rVV10": {"on_each_member's_sign": {"agree": 7, "disagree": 0}, "on_each_pair's_order": {"agree": 19, "disagree": 0, "too_close_to_tell": 2}, "mean_difference": -0.0729, "mean_absolute_difference_as_percent_of_the_mean_size": 9.5, "mean_absolute_difference_in_changes_between_members_as_percent_of_their_mean_size": 7.1}, "rev-vdW-DF2 against r²SCAN+rVV10": {"on_each_member's_sign": {"agree": 7, "disagree": 0}, "on_each_pair's_order": {"agree": 19, "disagree": 0, "too_close_to_tell": 2}, "mean_difference": -0.0157, "mean_absolute_difference_as_percent_of_the_mean_size": 3.2, "mean_absolute_difference_in_changes_between_members_as_percent_of_their_mean_size": 6.4}, "ωB97M-V against r²SCAN+rVV10": {"on_each_member's_sign": {"agree": 7, "disagree": 0}, "on_each_pair's_order": {"agree": 19, "disagree": 0, "too_close_to_tell": 2}, "mean_difference": -0.0357, "mean_absolute_difference_as_percent_of_the_mean_size": 5.4, "mean_absolute_difference_in_changes_between_members_as_percent_of_their_mean_size": 7.7}, "RPBE against r²SCAN+rVV10": {"on_each_member's_sign": {"agree": 7, "disagree": 0}, "on_each_pair's_order": {"agree": 19, "disagree": 0, "too_close_to_tell": 2}, "mean_difference": 0.117, "mean_absolute_difference_as_percent_of_the_mean_size": 15.3, "mean_absolute_difference_in_changes_between_members_as_percent_of_their_mean_size": 8.2}}}]}